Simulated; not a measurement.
{"formula": "TaNb6V", "space_group": "Cmmm", "property": "electric field gradients and quadrupole couplings", "method": {"name": "r²SCAN", "program": "dft", "known_error": "In our tests on 74 crystals, none a known magnet or with a U, 83 quadrupole couplings lay typically 10% from the measured ones, but small ones can be far off, and in four salts with nearly degenerate d orbitals Fe's Mössbauer splittings were mostly 1.6 to 3 times too large."}, "notes": ["Spin–orbit coupling is left out, which can move the gradients at and beside Ta. In our tests it moved some heavy elements' by next to nothing, and Bi's in Bi₂Se₃ by over half.", "The gradients are those of the magnetic state, whose order, uneven filling of the orbitals or slight distortion can give a site a gradient or an asymmetry that the structure's symmetry forbids.", "The remaining notes are on the crystal's structure and ground state.", "A non-collinear magnetic order, of which none was calculated, may be lower.", "r²SCAN can give a metal moments that are too large, or that the real one lacks, and can choose the wrong order."], "caution": "Some of these results are doubtful; see the notes after them.", "structure": {"cell": {"a": 6.552, "b": 9.314, "c": 4.622}, "sites": [["Ta", "2a", 0, 0, 0], ["Nb", "4e", 0.25, 0.25, 0], ["Nb", "4h", 0.2545, 0, 0.5], ["Nb", "4j", 0, 0.2501, 0.5], ["V", "2b", 0.5, 0, 0]], "relaxed_in": "r²SCAN", "starting_structure": "a calculated one from the Alexandria database"}, "values": {"sites": null}, "ground_state": {"method": "r²SCAN", "program": "dft", "energy_above_hull_meV_per_atom": 48, "magnetic_order": "antiferromagnetic"}, "notes_on_the_results": {"notes": ["The gradients are for atoms at rest. Vzz is the tensor's principal value of largest size, in 10²¹ V/m², and η its asymmetry. C_Q is the size of eQVzz/h, for ⁹³Nb, which has spin 9/2 and Q = −320 mb (Stone, IAEA, INDC(NDS)-0833, 2021). A site's number counts its element's sites in the structure's order. None is given as a value, since a gradient at Nb didn't settle.", "The gradient at Nb1 didn't settle, since its Vzz of about +0.84 changes by 0.24 on a coarser mesh of k-points.", "The gradient at Nb2 didn't settle, since its Vzz of about +0.51 changes by 0.20 on a coarser mesh of k-points.", "The gradient at Nb3 didn't settle, since its Vzz of about +0.81 changes by 0.40 on a coarser mesh of k-points.", "Vzz at other sites: Ta −1.49 to +3.20, V +0.51.", "At another element's site that isn't called unsure, a coarser mesh of k-points may change the gradient by up to a quarter, or by 0.04 × 10²¹ V/m² where it is small.", "The remaining notes are on the crystal's structure and ground state.", "In its magnetic order, a distortion shifts atoms by up to 0.01 Å, which is averaged out in the structure that is given."]}, "run_times": {"this_property": ["r²SCAN single point with electric field gradients, 2 runs (32 atoms, spin-polarised): 2.5 min (96 k-points) and 3.5 min (196 k-points) on 16 vCPUs (AMD EPYC)."]}}